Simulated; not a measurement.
{"formula": "Si2ON2", "space_group": "Cmc2_1", "property": "point defect", "of": {"defect": "N vacancy"}, "method": {"name": "r²SCAN supercell at one k-point, searched from several starting structures in PBEsol, corrected for its size, and set against HSE06's band edges, with the energies of the states that are stable or nearly so from a larger supercell of 160 atoms", "program": "VASP 6.6.1, with our DFT code for the band edges and the permittivity, and pydefect 0.10.1 for the correction", "known_error": "Seven anion vacancies' levels were 0.6 eV from measured ones on average; formation energies were 0.5 eV off for Schottky and Frenkel pairs, nearly all in halides, and a like calculation of neutral oxygen vacancies was 0.8 eV off; those tests had no larger supercell."}, "notes": ["Charges from +3 to −3 were calculated, in a supercell of 80 atoms whose images lie 10.5 Å apart. There, at one mean-value k-point, away from Γ, VASP relaxed 18 defect structures with PBEsol, and then, with r²SCAN, the best at each charge that the defect held. A relaxation stops, often at its first step in the second functional, once it is predicted to gain under 4 meV more in the first or 8 meV in the second, and that gain is counted. One that runs out of steps may have up to 50 meV left. The size correction (after Kumagai and Oba) uses a static permittivity of 5.3 to 6.4 by axis.", "N₂ and O₂ are taken as no richer than at 1000 K and 1 bar, and all else is at 0 K.", "The remaining notes are on the crystal's structure and ground state.", "The gap in r²SCAN is typically 20 to 30% too narrow, by our tests."], "caution": "Some of these results are doubtful; see the notes after them.", "values": {"host_band_gap_eV": 6.61, "stable_charges": [1, 0, -1, -2], "further_charges_may_be_stable": true, "transition_levels": [{"charges": "+1/0", "above_valence_band_eV": 2.99, "below_conduction_band_eV": 3.62}, {"charges": "0/-1", "above_valence_band_eV": 3.72, "below_conduction_band_eV": 2.88}, {"charges": "-1/-2", "above_valence_band_eV": 6.09, "below_conduction_band_eV": 0.51}], "formation_energy_with_fermi_level_at_valence_band_top_eV": {"+1": 0.61, "0": 3.59, "-1": 7.32, "-2": 13.41, "-3": 20.48}, "formation_energy_with_fermi_level_in_mid_gap_eV": 3.59, "growth_for_these_energies": {"favours_the_defect": "most", "chemical_potentials_from_elements_at_0_K_eV": {"N": -2.31}, "in_equilibrium_with": ["elemental Si", "solid SiO₂ from the Materials Project"]}, "opposite_growth": {"chemical_potentials_from_elements_at_0_K_eV": {"N": -1.03}, "in_equilibrium_with": ["N₂ gas at 1000 K and 1 bar"], "adds_to_formation_energy_eV": 1.28}, "unpaired_electrons": {"+1": 0, "0": 1, "-1": 0, "-2": 1}, "capture_of_a_carrier": {"charge_before": 1, "captures": "electron", "zero_phonon_line_eV": 3.62, "relaxation_energy_eV": 1.42, "mean_phonon_energy_meV": 75, "huang_rhys_factor": 18.9, "classical_barrier_to_nonradiative_capture_eV": 0.85, "emission_peak_if_radiative_eV": 2.19, "emission_width_at_300_K_eV": 0.81}}, "structure": {"cell": {"a": 8.885, "b": 5.501, "c": 4.856}, "sites": [["Si", "8b", 0.1768, 0.1506, 0], ["O", "4a", 0, 0.2108, 0.0513], ["N", "8b", 0.2183, 0.1241, 0.6552]], "relaxed_in": "r²SCAN", "starting_structure": "a measured one from the Crystallography Open Database"}, "ground_state": {"method": "r²SCAN", "program": "our DFT code", "energy_above_hull_meV_per_atom": 0, "magnetic_order": "none"}, "notes_on_the_results": {"notes": ["Aligned by the mean electrostatic potential, HSE06's valence-band top lies 0.71 eV below r²SCAN's, and its conduction-band bottom 0.27 eV above r²SCAN's, whose gap is 5.63 eV with the supercell's settings. Unless it is said below, a deep level stays put while those edges move, so its depth changes by that edge's shift.", "With r²SCAN, VASP also relaxed the states that are stable or nearly so in a larger supercell, of 160 atoms whose images lie 13.2 Å apart, and corrected them likewise. That changed their energies by −0.07 eV at +1, +0.01 eV at 0, −0.03 eV at −1 and −0.08 eV at −2. The results include those changes, while the structures, the relaxation that follows a capture and any other state's energy are the first cell's. Counting from the valence-band top, the first cell alone gave (+1/0) at 2.91 eV; (0/−1) at 3.76 eV; (−1/−2) at 6.14 eV.", "At a charge of +1, its 3 nearest Si (at first 1.72 Å away) move by under 0.05 Å on average. At a charge of 0, with one unpaired electron and 56% of the atoms' spin on two Si, its 3 nearest Si (at first 1.72 Å away) move by up to 0.1 Å outwards and 0.2 Å inwards. At a charge of −1, its 3 nearest Si (at first 1.72 Å away) move by up to 0.4 Å inwards. At a charge of −2, with one unpaired electron and 39% of the atoms' spin on two Si, its 3 nearest Si (at first 1.72 Å away) move by up to 0.5 Å inwards.", "At a charge of +1 the defect can capture an electron from the conduction-band bottom, which frees 3.62 eV. The atoms then move, by 3.1 amu^½ Å in mass-weighted distance, and give 1.42 eV to phonons, so the emission peaks at 2.19 eV. Of that relaxation, 0.29 eV is the correction for the cell's size, mostly for the ions' polarisation beyond it. The motion and its forces are only those within the cell. By the forces that set off that motion, the phonons' mean energy is 75 meV, and so the Huang–Rhys factor is 19. That makes the band 0.77 eV wide at half its height in the cold, and 0.81 eV at 300 K. The two states' parabolas cross 0.85 eV up, which is the classical barrier to capture without light. Any error in HSE06's gap passes into these energies. Stiff modes rule the phonons' mean energy, so the Huang–Rhys factor is a lower bound. The electron is taken from its band's edge, though by this method it first traps itself in this crystal, by perhaps 0.17 eV, which would lower the zero-phonon line by as much. In our tests in GaN, this method's emission peaks were 0.15 to 0.9 eV too low.", "With the Fermi level at the valence-band top, O on N's site and a distant vacancy of O together cost 3.8 eV less, so there this vacancy may turn into such a pair.", "The size correction reaches 3.1 eV in the first supercell, so the energy at a charge of −3 is less sure. HSE06 often makes so wide a gap too narrow, by a few tenths of an eV or, in the widest, by over 2 eV, so levels may lie further from one edge or both than is given, and one just inside the true gap may be missed. The edges' error also passes into the formation energies of charged states, and of those with a shallow or localised carrier."]}, "run_times": {"this_property": ["Our DFT code, r²SCAN single point (10 atoms, 72 k-points): 4 s on 4 vCPUs (AMD EPYC).", "Our DFT code, HSE06 single point with band energies (10 atoms, 60 k-points, bands at 2 k-points): 28 s on 16 vCPUs (AMD EPYC).", "Our DFT code, r²SCAN single point with band energies (10 atoms, 180 k-points, bands at 4 k-points): 5 s on 4 vCPUs (AMD EPYC).", "Our DFT code, r²SCAN DFPT Γ-point phonons, permittivity and Born charges with their ground state (10 atoms, 72 k-points, further k-points of its own for the field's response): 14 s on 16 vCPUs (AMD EPYC).", "pydefect, finite-size charge corrections, 23 runs: 2 to 3 s each on 4 vCPUs, summing to 48 s.", "Its runs, timed or not, include those on the perfect crystal, and any on an element, but not those behind its hull of competing phases."]}}